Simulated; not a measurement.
{"formula": "La2Rh3CuAl4", "space_group": "P-4m2", "property": "orbital make-up of the electronic states", "method": {"name": "r²SCAN, with Löwdin's projections of the states", "program": "our DFT code", "known_error": "In our tests on 61 crystals, our DFT code and VASP agreed within 0.05 eV on a centre and 1 point on a share nine times in ten, but another choice of orbitals often changes a share by 10 to 60% of itself, and typically moves a centre by 0.1 eV, or by 0.3 for an early metal's d and 0.7 for a metal's p."}, "notes": ["Our DFT code projects the states on free atoms' orbitals, made orthogonal by Löwdin's method, and our own script averages over energy, so counts and shares are approximate.", "A shell's centre is the mean energy of the middle 80% of its filled states, over all its element's atoms, and its marks are the means around their 10% and 90% points. Its count includes its share of the bonds, so a formally empty shell has one too.", "Energies are from the Fermi level, and states are counted down to −12 eV, or −17 for La 5d and Al 3p. A shell may have gaps between its marks, so its centre is a mean and needn't be a level. Weight in a distant band can pull a mark far out, and the centre too.", "Densities of states are of both spins, and are converged to about 5%, except beside narrow peaks and in dips. Those at the Fermi level are averaged over about 0.1 eV, so beside a steep edge they take in its tail.", "The rest of the states lies in shells that aren't named, such as most elements' outer s, or in no orbital, as between the atoms. Most metals' empty p shells aren't projected on, so their neighbours' counts and shares take in part of that weight.", "The d shell of La is wide enough to take in part of the neighbours' states, so its weight in the filled states and at the Fermi level can be too high.", "The f shell of La is empty in the free atom, so its count is mixed in from other states, and its weight in the filled states and at the Fermi level depends much on the projection."], "values": {"filled_shells": {"La 5d": {"electrons_per_atom": 2.1, "centre_eV": -2.57, "lower_mark_eV": -5.9, "upper_mark_eV": -0.3}, "La 4f": {"electrons_per_atom": 0.2, "centre_eV": -1.89, "lower_mark_eV": -4.3, "upper_mark_eV": -0.2}, "Rh 4d": {"electrons_per_atom": 8.5, "centre_eV": -2.64, "lower_mark_eV": -4.2, "upper_mark_eV": -1.4}, "Cu 3d": {"electrons_per_atom": 9.7, "centre_eV": -3.54, "lower_mark_eV": -4.2, "upper_mark_eV": -2.6}, "Al 3p": {"electrons_per_atom": 2.0, "centre_eV": -2.9, "lower_mark_eV": -5.9, "upper_mark_eV": -0.4}}, "states_at_the_fermi_level_per_eV_per_atom": 0.68, "mean_states_per_eV_per_atom_in_ranges_from_the_fermi_level": {"−1.5 to 0 eV": 0.5, "−0.3 to 0 eV": 0.61, "0 to 0.3 eV": 0.78, "0 to 1.5 eV": 0.6}, "shares_at_the_fermi_level_percent": {"Al 3p": 34, "La 5d": 26, "Rh 4d": 23, "La 4f": 3, "Cu 3d": 2, "the rest": 11}, "states_at_the_fermi_level_per_eV_per_atom_of_its_element": {"La 5d": 0.89, "La 4f": 0.096, "Rh 4d": 0.53, "Cu 3d": 0.13, "Al 3p": 0.58}}, "structure": {"cell": {"a": 4.289, "c": 10.253}, "sites": [["La", "2g", 0, 0.5, 0.2441], ["Rh", "1a", 0, 0, 0], ["Rh", "2g", 0, 0.5, 0.631], ["Cu", "1b", 0.5, 0.5, 0], ["Al", "1c", 0.5, 0.5, 0.5], ["Al", "1d", 0, 0, 0.5], ["Al", "2g", 0, 0.5, 0.8814]], "relaxed_in": "r²SCAN", "starting_structure": "a calculated one from the Alexandria database"}, "ground_state": {"method": "r²SCAN", "program": "our DFT code", "energy_above_hull_meV_per_atom": 79, "magnetic_order": "none"}, "notes_on_the_results": {"notes": ["Within 1.5 eV of the Fermi level the density of states, per eV and atom and averaged over about 0.1 eV, is highest (0.86) at +0.40 eV. It stays above half of that from −0.83 to +0.93 eV. Within 1.5 eV of the Fermi level it is lowest (0.33) at the upper end of that range."]}, "run_times": {"this_property": ["Our DFT code, r²SCAN single point with density of states (10 atoms, 256 k-points, 1,575-point k-mesh for the density of states): 25 s on 16 vCPUs (AMD EPYC)."]}}